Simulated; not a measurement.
{"formula": "NaSrRuO4", "space_group": "I4mm", "property": "relaxed structure and formation energy", "method": {"name": "r²SCAN", "program": "dft", "known_error": "On oxides and halides in our tests, it missed measured formation enthalpies by 0.07 eV per atom and volumes by 1% on average. Its competing phases and elements may have used any of our builds. Put on one zero, their energies agreed within 0.13 meV per atom in nine of ten, but about one magnetic run in fifty ended in another state."}, "notes": ["A learned potential took the relaxation's first steps, and DFT finished it. No distortion of lower symmetry was looked for, except any that an order of spins or orbitals brings, so the crystal may be unstable against one.", "The hull is built from a list of measured and predicted phases of these elements, in the same method. Most of those were relaxed by a learned potential and then loosely by DFT, which in a few left the potential's cell as it was.", "In our tests the cohesive energies of 22 transition metals missed by 0.4 eV per atom on average, and a compound carries its elements' errors in proportion.", "A label such as O1 counts that element's sites, in the structure's order.", "The formation energy is relative to bcc Na, fcc Sr (ferromagnetic in r²SCAN, unlike the real metal; the moments lower that metal by about 8 meV per Sr atom), hcp Ru and O₂ molecules.", "Our list of phases has no other structure of this formula, so none was compared.", "Its gap is called direct or indirect in the zone of the magnetic cell, which is twice as large as the crystal's primitive cell and folds its bands.", "The calculation leaves out spin–orbit coupling, which is strong on Ru, and can change or remove the moments, and with them the order and any gap.", "r²SCAN can choose the wrong magnetic order, or give one to a crystal that really has none."], "caution": "Some of these results are doubtful; see the notes after them.", "values": {"formation_energy_eV_per_atom": -1.908, "energy_above_hull_meV_per_atom": 47, "cohesive_energy_eV_per_atom": 4.84, "band_gap_eV": 0.69, "gap_is_direct": true, "least_direct_gap_eV": 0.69, "density_g_per_cm3": 5.0, "volume_Å3_per_atom": 13.08, "magnetic_order": "antiferromagnetic", "kind_of_order_is_decided_in_this_method": true, "net_moment_μB_per_formula_unit": 0.0, "dimensions_of_bonding": 3, "is_polar": true, "nearest_neighbours_Å": {"Ru–O": 1.88, "Na–O": 2.39, "Sr–O": 2.39}, "neighbours": {"Na": "9 O (1 at 2.39, 4 at 2.70 and 4 at 2.72 Å)", "Sr": "9 O (1 at 2.39, 4 at 2.66 and 4 at 2.72 Å)", "Ru": "6 O (1 at 1.88, 4 at 1.92 and 1 at 2.02 Å) [RuO₆ octahedron]", "O1": "1 Ru at 1.88 Å, 1 Sr at 2.39 Å and 4 Na at 2.72 Å", "O2": "1 Ru at 2.02 Å, 1 Na at 2.39 Å and 4 Sr at 2.72 Å", "O3": "2 Ru at 1.92 Å (175° apart), 2 Sr at 2.66 Å and 2 Na at 2.70 Å"}, "shortest_distances_of_other_pairs_Å": {"Na–Ru": 3.26, "Sr–Ru": 3.33, "Na–Sr": 3.67, "Na–Na": 3.84, "Sr–Sr": 3.84, "Ru–Ru": 3.84}, "lowest_mixture_of_other_formulas": [{"formula": "Sr5Ru4O15", "space_group": "P-3c1", "share_of_atoms": 0.527, "formation_energy_eV_per_atom": -2.084, "structure_is_by_analogy": true}, {"formula": "Na3RuO4", "space_group": "C2/m", "share_of_atoms": 0.352, "formation_energy_eV_per_atom": -1.598, "structure_is_from": "the Materials Project"}, {"formula": "NaSr3RuO6", "space_group": "R-3c", "share_of_atoms": 0.121, "formation_energy_eV_per_atom": -2.429, "structure_is_from": "the Materials Project"}], "energy_above_that_mixture_meV_per_atom": 47}, "structure": {"cell": {"a": 3.839, "c": 12.424}, "sites": [["Na", "2a", 0, 0, 0], ["Sr", "2a", 0, 0, 0.3013], ["Ru", "2a", 0, 0, 0.6454], ["O", "2a", 0, 0, 0.494], ["O", "2a", 0, 0, 0.8076], ["O", "4b", 0, 0.5, 0.1526]], "relaxed_in": "r²SCAN", "before_relaxation": {"source": "a calculated one from the Alexandria database", "space_group": "I4mm", "cell": {"a": 3.916, "c": 12.472}, "sites": [["Na", "2a", 0, 0, 0], ["Sr", "2a", 0, 0, 0.2973], ["Ru", "2a", 0, 0, 0.6446], ["O", "2a", 0, 0, 0.4924], ["O", "2a", 0, 0, 0.8073], ["O", "4b", 0, 0.5, 0.1535]]}}, "notes_on_the_results": {"notes": ["Through its 9 O, Na shares faces with 4 Na, 1 Sr and 4 Ru, edges with 4 Sr, and corners with 4 Na, 4 Sr and 1 Ru. Through its 9 O, Sr shares faces with 1 Na, 4 Sr and 4 Ru, edges with 4 Na, and corners with 4 Na, 4 Sr and 1 Ru. Through its 6 O, Ru shares faces with 4 Na and 4 Sr, and corners with 1 Na, 1 Sr and 4 Ru (Ru–O–Ru 175°).", "Without a U, the gap in r²SCAN of a compound with moments on an open d shell can be several times too narrow."]}, "run_times": {"relaxation_and_ground_state": ["The learned potential PET-MAD, first guess at the structure, which DFT may not use (7 atoms): 12 s on 4 vCPUs (Intel Xeon).", "r²SCAN single point, 14 runs: from 7 s (7 atoms, 100 k-points, spin-polarised) to 29 s (7 atoms, 972 k-points, spin-polarised) on 4 vCPUs (Intel Xeon), summing to 3.0 min.", "r²SCAN single point, 2 runs (14 atoms, spin-polarised): 9 s (200 k-points) and 17 s (144 k-points, light settings) on 16 vCPUs (Intel Xeon).", "r²SCAN relaxation, 2 runs (spin-polarised): 13 s (7 atoms, 400 k-points, 7 steps) and 14 s (14 atoms, 120 k-points, 6 steps) on 16 vCPUs.", "r²SCAN single point with band energies, 2 runs (14 atoms, 200 k-points, spin-polarised): 10 s (bands at 8 k-points) and 29 s (bands at 133 k-points) on 16 vCPUs (Intel Xeon).", "Together these used 38 vCPU-minutes."]}}